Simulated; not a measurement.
{"material": "amorphous Si₇₈Zr₂₂ oxynitride with 63% N", "family": "silicate glasses and oxynitrides", "design": {"base": "Si", "second": "Zr", "second_percent": 22, "third": null, "third_percent": 0, "fourth": null, "fourth_percent": 0, "nitrogen": 63}, "nominal_atomic_percent": {"N": 38.01, "O": 22.32, "Si": 30.94, "Zr": 8.73}, "method": "One cell of this glass, which learned potentials quenched from the melt and DFT then relaxed. One cell's values scatter about the glass's. Springs kept the hot anions from pairing. So fast a quench leaves more disorder than a real glass has, and the composition may really crystallise or unmix. VASP then calculated the cells in r²SCAN+rVV10 at one k-point, without spin. A cell counts as relaxed if no force is over 0.15 eV/Å. A learned potential proposes how the ions follow a strain or a field, and directions in which it slides are pinned. That can leave one cell's modulus a fifth too high. The moduli are Voigt's averages, an upper bound. Neighbours are counted within 1.32 times the cation's usual distance to its three nearest anions, and their means are over the cations. The mean bond length averages each kind of bond's median. The formation energy is from the elements' crystals and molecules, whose runs had their own cutoff and k-meshes, with no correction. The electrons' responses are plain r²SCAN's. The spectrum is of independent electrons on a finer mesh, with the empty bands raised by HSE06's shift. Tauc's line is fitted where α is 30,000 to 200,000 per cm, and no gap is given where it ends well below the cells' lowest transitions. The index is at 633 nm, from ε∞ in a finite field, with that spectrum's dispersion.", "check_against_measurements": {"summary": "Against measurements on dense films and bulk glasses of oxides and oxynitrides, this method's mean error, and its root-mean-square error in a change, were: density 1% low and 5% (45 cases); Young's modulus 18% low and 21% (29 cases); index 1% high and 3% (34 cases); dielectric constant κ 3% low and 37% (76 cases); Tauc gap 13% low and 23% (31 cases, and 1 with no value). Over amorphous materials of all sorts, they were 1% high and 2% for 50 bond lengths, and 1% high and 13% for 53 coordination numbers. No formation energy or thermal conductivity was compared.", "properties": {"density": {"bar": "met", "least_change_taken_as_resolved": "12%"}, "Young's modulus": {"bar": "missed, with an error in a change of 21% (23% among films), against a bar of 11% and 64% for predicting no change", "least_change_taken_as_resolved": "26%"}, "refractive index": {"bar": "missed, with an error in a change of 4.1% among films, against a bar of 3.5% and 19% for predicting no change", "least_change_taken_as_resolved": "7%"}, "dielectric constant κ": {"bar": "missed, with an error in a change of 37% (45% among films), against a bar of 15% and 90% for predicting no change", "least_change_taken_as_resolved": "45%"}, "Tauc gap": {"bar": "missed, with an error in a change of 23%, against a bar of 9% and 39% for predicting no change", "least_change_taken_as_resolved": "26%"}, "mean bond length": {"bar": "missed, with an error in a change of 2.7% among films, against a bar of 2% and 22% for predicting no change", "least_change_taken_as_resolved": "4%"}, "mean coordination number": {"bar": "missed, with an error in a change of 13% (15% among films), against a bar of 10% and 69% for predicting no change", "least_change_taken_as_resolved": "17%"}}}, "atoms_in_the_cell": {"N": 38, "O": 23, "Si": 31, "Zr": 9}, "density_g_per_cm3": 3.686, "youngs_modulus_gpa": 173.634, "mean_coordination": 4.5, "mean_bond_length_angstrom": 1.848, "formation_energy_ev_per_atom": -1.842, "static_dielectric_constant": 13.061, "refractive_index": 2.103, "tauc_gap_ev": 3.345, "bulk_modulus_gpa": 117.344, "shear_modulus_gpa": 69.266, "electronic_dielectric_constant": 4.24, "hse06_gap_between_levels_at_gamma_ev": 3.38, "failures": [], "structure_from_the_learned_potential": {"cubic_cell_side_angstrom": 10.541, "positions_angstrom": {"N": [[10.539, 9.339, 1.362], [2.163, 2.021, 9.858], [9.92, 2.361, 4.386], [1.96, 8.182, 6.644], [0.574, 1.921, 1.986], [3.014, 5.462, 6.932], [7.606, 4.605, 10.466], [10.193, 7.718, 8.541], [5.411, 3.52, 2.17], [8.616, 4.927, 7.648], [2.559, 7.308, 10.445], [1.442, 4.79, 0.363], [4.172, 5.212, 9.727], [2.347, 10.394, 2.474], [8.839, 8.137, 3.132], [1.891, 2.568, 6.351], [4.178, 3.234, 8.017], [6.855, 2.761, 7.227], [7.157, 5.752, 2.268], [9.901, 6.655, 5.229], [4.724, 1.676, 5.538], [7.287, 9.014, 1.424], [3.606, 5.744, 1.927], [8.684, 0.108, 5.519], [4.502, 0.923, 8.263], [0.286, 9.946, 6.849], [8.693, 10.188, 8.358], [4.294, 8.326, 2.955], [4.678, 7.555, 6.034], [4.966, 0.681, 2.691], [5.218, 4.928, 4.443], [1.517, 7.566, 2.546], [7.078, 1.902, 4.085], [5.801, 5.359, 7.106], [5.462, 7.395, 0.393], [10.168, 2.644, 9.983], [0.281, 4.38, 6.077], [7.736, 8.142, 6.759]], "O": [[8.861, 0.304, 2.896], [7.336, 1.793, 9.623], [1.268, 4.201, 8.451], [2.632, 0.039, 5.429], [6.154, 9.722, 4.623], [5.821, 9.795, 7.035], [2.565, 2.21, 3.993], [3.177, 2.512, 1.798], [7.952, 4.692, 5.349], [6.685, 7.19, 4.823], [9.823, 1.965, 7.108], [4.017, 9.654, 0.621], [1.259, 9.499, 9.416], [9.675, 6.248, 1.181], [7.82, 7.782, 9.529], [6.38, 9.882, 9.66], [2.806, 6.444, 4.478], [0.621, 9.333, 4.28], [8.988, 3.927, 2.343], [4.855, 2.009, 0.023], [8.834, 0.122, 0.376], [0.794, 4.48, 3.231], [4.25, 8.678, 8.842]], "Si": [[8.854, 9.549, 1.904], [2.845, 5.634, 0.25], [2.998, 1.616, 5.485], [1.097, 9.217, 2.657], [8.448, 5.167, 1.261], [7.843, 0.319, 9.659], [3.991, 9.836, 2.255], [3.763, 2.078, 9.291], [1.763, 4.239, 6.953], [0.875, 8.774, 7.981], [7.18, 4.354, 6.88], [9.424, 5.34, 6.191], [1.157, 3.471, 9.889], [10.404, 3.172, 2.904], [5.267, 2.142, 7.191], [0.158, 2.704, 5.892], [3.076, 6.996, 6.111], [6.163, 8.608, 5.983], [8.599, 8.365, 8.208], [5.759, 0.819, 4.306], [9.406, 0.368, 6.983], [4.327, 4.915, 8.016], [4.766, 2.058, 1.62], [6.737, 8.415, 10.529], [3.13, 7.102, 2.949], [5.559, 6.15, 5.594], [1.453, 9.535, 5.701], [3.994, 8.2, 10.385], [8.626, 1.169, 4.24], [5.127, 9.96, 8.435], [2.084, 1.538, 2.557]], "Zr": [[0.516, 7.592, 0.028], [3.664, 4.233, 3.306], [8.989, 8.544, 5.093], [10.43, 6.403, 3.261], [6.521, 7.664, 2.764], [6.9, 3.976, 3.598], [5.721, 5.152, 0.611], [0.458, 0.841, 0.044], [8.494, 3.318, 9.039]]}}, "structure_relaxed_by_dft": {"cubic_cell_side_angstrom": 10.53, "positions_angstrom": {"N": [[10.53, 9.334, 1.348], [2.161, 2.003, 9.848], [9.904, 2.37, 4.387], [1.95, 8.182, 6.638], [0.572, 1.929, 1.988], [3.009, 5.462, 6.931], [7.598, 4.597, 10.455], [10.185, 7.718, 8.542], [5.404, 3.522, 2.183], [8.61, 4.932, 7.649], [2.548, 7.294, 10.421], [1.428, 4.784, 0.375], [4.163, 5.188, 9.725], [2.338, 10.391, 2.47], [8.836, 8.111, 3.116], [1.89, 2.563, 6.346], [4.173, 3.225, 8.0], [6.853, 2.757, 7.206], [7.146, 5.753, 2.265], [9.906, 6.67, 5.231], [4.728, 1.649, 5.533], [7.293, 9.001, 1.418], [3.594, 5.745, 1.927], [8.677, 0.115, 5.525], [4.5, 0.915, 8.254], [0.294, 9.959, 6.858], [8.68, 10.173, 8.347], [4.29, 8.321, 2.954], [4.67, 7.537, 6.031], [4.967, 0.677, 2.68], [5.206, 4.89, 4.459], [1.512, 7.568, 2.529], [7.074, 1.889, 4.066], [5.79, 5.348, 7.106], [5.446, 7.392, 0.388], [10.166, 2.624, 9.995], [0.281, 4.384, 6.08], [7.732, 8.117, 6.745]], "O": [[8.872, 0.295, 2.9], [7.327, 1.801, 9.596], [1.27, 4.192, 8.452], [2.615, 0.043, 5.401], [6.167, 9.699, 4.605], [5.823, 9.776, 7.021], [2.58, 2.221, 3.99], [3.178, 2.513, 1.793], [7.946, 4.704, 5.344], [6.665, 7.182, 4.816], [9.808, 1.979, 7.113], [3.998, 9.642, 0.611], [1.262, 9.497, 9.42], [9.663, 6.239, 1.168], [7.805, 7.775, 9.517], [6.374, 9.877, 9.65], [2.806, 6.444, 4.472], [0.606, 9.328, 4.275], [8.966, 3.92, 2.341], [4.853, 2.026, 0.017], [8.817, 0.128, 0.378], [0.784, 4.491, 3.238], [4.249, 8.659, 8.818]], "Si": [[8.853, 9.544, 1.893], [2.837, 5.624, 0.26], [3.003, 1.614, 5.486], [1.088, 9.217, 2.65], [8.434, 5.164, 1.264], [7.839, 0.328, 9.642], [3.984, 9.828, 2.246], [3.76, 2.072, 9.275], [1.763, 4.234, 6.948], [0.877, 8.777, 7.98], [7.176, 4.356, 6.884], [9.419, 5.354, 6.194], [1.163, 3.46, 9.891], [10.391, 3.173, 2.905], [5.27, 2.134, 7.175], [0.156, 2.71, 5.889], [3.065, 6.99, 6.106], [6.155, 8.578, 5.975], [8.59, 8.349, 8.196], [5.76, 0.81, 4.294], [9.394, 0.379, 6.987], [4.32, 4.91, 8.01], [4.772, 2.062, 1.616], [6.725, 8.405, 10.52], [3.12, 7.101, 2.942], [5.549, 6.126, 5.585], [1.44, 9.532, 5.698], [3.982, 8.186, 10.362], [8.619, 1.167, 4.239], [5.126, 9.944, 8.42], [2.081, 1.547, 2.558]], "Zr": [[0.511, 7.559, 0.035], [3.65, 4.224, 3.295], [8.966, 8.552, 5.072], [10.423, 6.402, 3.268], [6.506, 7.663, 2.759], [6.898, 3.959, 3.606], [5.719, 5.142, 0.593], [0.469, 0.817, 0.055], [8.51, 3.322, 9.04]]}}, "run_times": ["melt and quench on the learned potential PET-MAD-S 1.6 (with VASP's single points, to correct its pressure), 6 runs (98 to 103 atoms): 5,703 to 8,272 s each on 4 vCPUs (AMD EPYC).", "r²SCAN+rVV10 relaxation in VASP, 6 runs (98 to 103 atoms): 228 to 589 s each on 16 vCPUs (AMD EPYC, Intel Xeon).", "r²SCAN response to a field in VASP, 4 runs (101 to 103 atoms): 1,649 to 2,301 s each on 16 vCPUs (AMD EPYC).", "r²SCAN+rVV10 force constants in VASP, 4 runs (101 to 103 atoms): 510 to 748 s each on 16 vCPUs (AMD EPYC).", "r²SCAN+rVV10 elastic constants in VASP, 6 runs (98 to 103 atoms): 624 to 1,195 s each on 16 vCPUs (AMD EPYC).", "HSE06 levels in VASP, 4 runs (101 to 103 atoms): 125 to 191 s each on 16 vCPUs (AMD EPYC).", "r²SCAN optical spectrum in VASP, 4 runs (101 to 103 atoms): 521 to 867 s each on 16 vCPUs (AMD EPYC)."]}